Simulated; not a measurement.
{"formula": "La2MnNi4Ge3", "space_group": "P-4m2", "property": "orbital make-up of the electronic states", "method": {"name": "r²SCAN, with Löwdin's projections of the states", "program": "our DFT code", "known_error": "In our tests on 61 crystals, our DFT code and VASP agreed within 0.05 eV on a centre and 1 point on a share nine times in ten, but another choice of orbitals often changes a share by 10 to 60% of itself, and typically moves a centre by 0.1 eV, or by 0.3 for an early metal's d and 0.7 for a metal's p."}, "notes": ["Our DFT code projects the states on free atoms' orbitals, made orthogonal by Löwdin's method, and our own script averages over energy, so counts and shares are approximate.", "A shell's centre is the mean energy of the middle 80% of its filled states, over all its element's atoms, and its marks are the means around their 10% and 90% points. Its count includes its share of the bonds, so a formally empty shell has one too.", "Energies are from the Fermi level, and states are counted down to −12 eV, or −17 for La 5d, Ge 4s and Ge 4p. A shell may have gaps between its marks, so its centre is a mean and needn't be a level. Weight in a distant band can pull a mark far out, and the centre too.", "Densities of states are of both spins, and are converged to about 5%, except beside narrow peaks and in dips. Those at the Fermi level are averaged over about 0.1 eV, so beside a steep edge they take in its tail.", "The rest of the states lies in shells that aren't named, such as most elements' outer s, or in no orbital, as between the atoms. Most metals' empty p shells aren't projected on, so their neighbours' counts and shares take in part of that weight.", "The d shell of La is wide enough to take in part of the neighbours' states, so its weight in the filled states and at the Fermi level can be too high.", "The f shell of La is empty in the free atom, so its count is mixed in from other states, and its weight in the filled states and at the Fermi level depends much on the projection.", "The remaining notes are on the crystal's structure and ground state.", "r²SCAN can give a metal moments that are too large, or that the real one lacks, and can choose the wrong order."], "values": {"filled_shells": {"La 5d": {"electrons_per_atom": 2.3, "centre_eV": -2.67, "lower_mark_eV": -7.6, "upper_mark_eV": -0.3}, "La 4f": {"electrons_per_atom": 0.2, "centre_eV": -1.87, "lower_mark_eV": -4.7, "upper_mark_eV": -0.3}, "Mn 3d": {"electrons_per_atom": 5.5, "centre_eV": -3.16, "lower_mark_eV": -4.2, "upper_mark_eV": -1.3}, "Ni 3d": {"electrons_per_atom": 8.9, "centre_eV": -1.97, "lower_mark_eV": -3.3, "upper_mark_eV": -0.9}, "Ge 4s": {"electrons_per_atom": 1.4, "centre_eV": -8.96, "lower_mark_eV": -9.9, "upper_mark_eV": -5.2}, "Ge 4p": {"electrons_per_atom": 3.2, "centre_eV": -3.11, "lower_mark_eV": -5.6, "upper_mark_eV": -0.6}}, "states_at_the_fermi_level_per_eV_per_atom": 0.55, "mean_states_per_eV_per_atom_in_ranges_from_the_fermi_level": {"−1.5 to 0 eV": 0.87, "−0.3 to 0 eV": 0.7, "0 to 0.3 eV": 0.68, "0 to 1.5 eV": 0.52}, "shares_at_the_fermi_level_percent": {"Ni 3d": 39, "La 5d": 22, "Ge 4p": 21, "Mn 3d": 6, "La 4f": 2, "Ge 4s": 1, "the rest": 9}, "states_at_the_fermi_level_per_eV_per_atom_of_its_element": {"La 5d": 0.61, "La 4f": 0.063, "Mn 3d": 0.31, "Ni 3d": 0.53, "Ge 4s": 0.026, "Ge 4p": 0.38}}, "structure": {"cell": {"a": 4.181, "c": 9.784}, "sites": [["La", "2g", 0, 0.5, 0.2553], ["Mn", "1a", 0, 0, 0], ["Ni", "1c", 0.5, 0.5, 0.5], ["Ni", "1d", 0, 0, 0.5], ["Ni", "2g", 0, 0.5, 0.8716], ["Ge", "1b", 0.5, 0.5, 0], ["Ge", "2g", 0, 0.5, 0.6233]], "relaxed_in": "r²SCAN", "starting_structure": "a calculated one from the Alexandria database"}, "ground_state": {"method": "r²SCAN", "program": "our DFT code", "energy_above_hull_meV_per_atom": 32, "magnetic_order": "antiferromagnetic"}, "notes_on_the_results": {"notes": ["Within 1.5 eV of the Fermi level the density of states, per eV and atom and averaged over about 0.1 eV, is highest (2.55) at the lower end of that range. Within 1.5 eV of the Fermi level it is lowest (0.30) at +1.30 eV."]}, "run_times": {"this_property": ["Our DFT code, r²SCAN single point with density of states (20 atoms, 7×7×7 k-mesh, 12×12×12 k-mesh for the density of states, spin-polarised): 8.2 min on 16 vCPUs (Intel Xeon)."]}}